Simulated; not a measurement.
{"formula": "Sr2MgAg2", "space_group": "P4/mbm", "property": "electric field gradients and quadrupole couplings", "method": {"name": "r²SCAN", "program": "dft", "known_error": "In our tests on 74 crystals, 83 quadrupole couplings of various elements lay typically 10% from the measured ones, and within 25% four times in five, though small ones can be far off."}, "notes": ["The gradients are for atoms at rest. Vzz is the tensor's principal value of largest size. A coupling is the size of eQVzz/h, for the isotope's tabulated quadrupole moment Q (Stone, IAEA, INDC(NDS)-0833, 2021)."], "caution": "Some of these results are doubtful; see the notes after them.", "structure": {"cell": {"a": 8.141, "c": 4.491}, "sites": [["Sr", "4g", 0.1757, 0.6757, 0], ["Mg", "2b", 0, 0, 0.5], ["Ag", "4h", 0.376, 0.876, 0.5]], "relaxed_in": "r²SCAN", "starting_structure": "a calculated one from the Alexandria database"}, "values": {"sites": {"Sr": {"Vzz_1e21_V_per_m2": -2.09, "asymmetry": 0.8, "isotope": "87Sr", "quadrupole_coupling_size_MHz": 15.4, "highest_NQR_line_MHz": 2.43}, "Mg": {"Vzz_1e21_V_per_m2": 0.72, "asymmetry": 0.0, "Vzz_axis": "along c", "isotope": "25Mg", "quadrupole_coupling_size_MHz": 3.49, "highest_NQR_line_MHz": 1.05}, "Ag": {"Vzz_1e21_V_per_m2": 6.52, "asymmetry": 0.23}}}, "ground_state": {"method": "r²SCAN", "program": "dft", "energy_above_hull_meV_per_atom": 30, "magnetic_order": "none"}, "notes_on_the_results": {"notes": ["At Sr and Ag, a coarser mesh of k-points may change the gradient by up to a quarter, or by 0.04 × 10²¹ V/m² where it is small.", "The remaining notes are on the crystal's structure and ground state.", "Another structure of this formula, one from Alexandria in space group C2/m, lies 15 meV per atom below the crystal."]}, "run_times": {"this_property": ["r²SCAN single point with electric field gradients, 2 runs (10 atoms): 10 s (648 k-points) and 18 s (1,274 k-points) on 16 vCPUs (Intel Xeon)."]}}